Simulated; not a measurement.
{"fragment": "H", "formula": "H", "covered_by": "H*, 12 in the cell, or 11.8 a nm²", "face": "Ru(0001)", "about": "Part of a network of reactions for the thermal atomic layer deposition of Ru on itself. The slab was cut from the crystal at rev-vdW-DF2's lattice (a = 2.711, c = 4.276 Å), and is 6.4 Å thick, with its lowest 50% of atoms held. In rev-vdW-DF2's tests of this slab with Cl, CO and an adatom, a finer k-mesh than the energies' moved an energy of adsorption by up to 0.01 eV (0.5%), a wider cell (where the site was the same) by 0.01 eV (0.6%), and more held layers by 0.07 eV (3.3%), where the percentages are of those energies' mean size.", "method": "Plane-wave PAW DFT in our DFT code. rev-vdW-DF2 made the structures and vibrations, from starts that learned potentials proposed, and r²SCAN+rVV10, optB88-vdW and RPBE are single points on those structures. optB88-vdW is close kin to rev-vdW-DF2, so their agreement shows little. RPBE has no dispersion, so it binds large fragments too weakly, to the slab and to each other. A star marks what is adsorbed. Energies are electronic, with no zero-point energy unless they say so. PET-MAD ran with D3 dispersion. The slab is Ru64, with its lowest 32 atoms held, in a cell of 1.02 nm² by 20 Å, with a dipole correction. Its k-mesh is 2×2 shifted for structures and 3×3 shifted for energies, which are extrapolated from a Gaussian smearing of 0.2 eV. Each energy had a search for lower electronic states. rev-vdW-DF2's also tested for a magnet, and the other methods have spin only where it found one. In a bond or a structure the slab's atoms are marked (s) and the layer's (l), and z is from the slab's highest atom under the layer alone. Atoms count as bonded within 1.22 times the sum of their covalent radii plus 0.1 Å, and hollows of different stacking aren't told apart. Wavenumbers are with the slab held still, so by the reduced mass the stretch of a bond to one of its atoms is too low, by up to about half where that atom is much the lighter. The layer is held still too, so the stretch of a heavy atom's bond to one of its light atoms can be several times too low. The layer's copies are spectators, and whatever the equation names is added to them. Every structure has that same count, which stay whole on the slab but are arranged anew, and its energy is taken against the layer alone, as its own search arranged it, which needn't be the lowest way. What is added can squeeze the spectators into the rest of a small cell, which can cost more than on a wide face at this coverage. Only a metal atom that is added, bare or in a complex, may bond to spectators, and not if one of its ligands is their like. Any other bond to one counts as another species, and so as another step. Whether such a layer would form, or last at a process's temperature, isn't tested here.", "the_layer_alone_in_rev-vdW-DF2": {"copies_by_their_bonds": {"H to 3 Ru": 12}}, "known_errors": ["Against 9 binding energies of H, O and small molecules on Ru, Rh and Ir, derived from measurements, the mean absolute error was 0.33 eV (29% of the mean size) in rev-vdW-DF2, 0.49 (43%) in r²SCAN+rVV10, 0.33 (29%) in optB88-vdW and 0.29 (25%) in RPBE. In rev-vdW-DF2, all of them were too strong. RPBE's error is mostly that of NH₃ and two alkanes, which it binds too weakly or not at all. In rev-vdW-DF2, 7 differences between them of over 0.2 eV (0.61 on average) were 25% off, and 100% had the right sign. So rev-vdW-DF2 missed our pass mark (0.2 eV and 25%, with differences under 50% off and 85% right in sign). Trends between faces are barely tested. No measured case had a halogen, a precursor or a large ligand, or was on Mo or a compound.", "That check is of clean faces. Among spectators only two values were checked, water's binding among O on Ru and CO's barrier to burning among O on Rh (with 0.44 of a layer, against the measured 0.5), and the mean absolute error was 0.18 eV (20% of the mean size) in rev-vdW-DF2, 0.33 (37%) in r²SCAN+rVV10, 0.18 (21%) in optB88-vdW and 0.27 (30%) in RPBE. These are too few for a pass.", "A lower arrangement may exist. A fragment that is no step's reactant has seldom had such a start.", "Of 161 random states and tops on covered faces, a search twice as long from another seed found one lower by over 0.1 eV for 29 (18%), by 1.12 eV at most, and only a higher one for 25. It found one for 1 of the 2 that had none.", "In 14 random cases with no spin in the narrower cells, VASP's r²SCAN+rVV10 gave the saddles' heights over their two ends within 0.008 eV of this program's on average (1.0% of their mean size), and 0.04 eV at worst."], "search": "The learned potential PET-MAD relaxed 72 starts, and then 32 changes to the lowest. Another learned potential relaxed the lowest again. DFT relaxed 4 of the proposed structures.", "reaction": "0.5 H2(g) → H*", "its_energy_eV": {"covered": {"rev-vdW-DF2": -0.52, "r²SCAN+rVV10": -0.62, "optB88-vdW": -0.46, "RPBE": -0.36, "range": "0.26 eV, 53% of their mean size (0.16 eV without RPBE)", "signs": "agree"}, "clean": {"rev-vdW-DF2": -0.62, "r²SCAN+rVV10": -0.73, "optB88-vdW": -0.56, "RPBE": -0.47}}, "rise_from_the_clean_face_eV": {"rev-vdW-DF2": 0.1, "r²SCAN+rVV10": 0.11, "optB88-vdW": 0.1, "RPBE": 0.11, "range": "0.01 eV, 10% of their mean size (0.01 eV without RPBE)", "signs": "agree"}, "in_rev-vdW-DF2": {"bonded": "H to 3 Ru", "bonded_on_the_clean_face": "H to 3 Ru", "bonds_to_the_slab_Å": {"H1–Ru(s)": [1.87, 1.89, 1.9]}, "bader_charge_e": -0.23, "work_function_eV": {"the_layer_alone": 5.26, "with_it": 5.25}, "wavenumbers_cm-1": "822 868 1133", "to_the_nearest_spectators_Å": ["H1–H(l) 2.68", "H1–H(l) 2.72", "H1–H(l) 2.72"], "structure_Å": "H1 0.00 0.00 1.02; Ru(s) 1.36 0.79 -0.03; Ru(s) 0.00 -1.56 -0.01; Ru(s) -1.37 0.81 0.00; H(l) 1.32 -2.33 1.04; H(l) 1.36 2.36 1.02; H(l) -1.37 -2.35 1.01"}, "run_times": ["a search for a fragment's layers with the learned potential PET-MAD (88 atoms): 776 s on 16 vCPUs (AMD EPYC).", "anneals by molecular dynamics, and relaxations with a learned potential, and not DFT (76 atoms): 118 s on one shared H100.", "relaxations with a learned potential, and not DFT, 2 runs (76 to 77 atoms): 1 s each on one shared H100.", "rev-vdW-DF2 relaxation of a slab in our DFT code, 8 runs (76 to 77 atoms): 24 to 67 s each on 16 vCPUs (AMD EPYC, Intel Xeon).", "rev-vdW-DF2 single point on a slab in our DFT code, with a search for lower electronic states, 4 runs (76 to 77 atoms): 28 to 549 s each on 16 vCPUs (AMD EPYC, Intel Xeon).", "a search for a fragment's poses with the learned potential PET-MAD (65 atoms): 41 s on 16 vCPUs (AMD EPYC).", "a search for a fragment's poses among spectators with the learned potential PET-MAD (77 atoms): 119 s on 16 vCPUs (AMD EPYC).", "r²SCAN+rVV10 single point on a slab in our DFT code, with a search for lower electronic states, 2 runs (76 to 77 atoms): 97 to 322 s each on 16 vCPUs (AMD EPYC, Intel Xeon).", "optB88-vdW single point on a slab in our DFT code, with a search for lower electronic states, 2 runs (76 to 77 atoms): 32 to 56 s each on 16 vCPUs (AMD EPYC).", "RPBE single point on a slab in our DFT code, with a search for lower electronic states, 2 runs (76 to 77 atoms): 27 to 31 s each on 16 vCPUs (AMD EPYC).", "rev-vdW-DF2 force constants of an adsorbate by finite differences in our DFT code (77 atoms): 106 s on 16 vCPUs (Intel Xeon)."]}